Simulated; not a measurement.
{"formula": "C6H4F2O", "space_group": "P2_12_12_1", "property": "effective masses", "method": {"name": "r²SCAN+rVV10 without spin–orbit coupling or phonons, as the bare bands' conductivity masses, averaged over each edge's carriers at 300 K", "program": "The DFT code and BoltzTraP2 26.3.1"}, "notes": ["A carrier's mass is the harmonic mean over directions.", "The distance to the next band is the least at one k-point, among the states within 0.1 eV of the edge.", "Coordinates of k are in the reciprocal axes of the conventional cell.", "The remaining notes are on the crystal's structure and ground state.", "In a crystal of molecules, the gap in r²SCAN+rVV10 was typically 35 to 45% narrower than by G₀W₀ in our tests."], "values": {"electron_mass_mₑ": 4.8, "electron_masses_by_direction_mₑ": {"along a": 3.9, "along b": 4.9, "along c": 6.4}, "electron_density_of_states_mass_mₑ": 4.5, "effective_density_of_conduction_states_at_300_K_per_cm3": 2.4e+20, "conduction_bottom_at": "Γ", "distance_to_the_next_conduction_band_eV": 0.0, "hole_mass_mₑ": 10, "hole_masses_by_direction_mₑ": {"along a": 7.6, "along b": 7.8, "along c": 24}, "hole_density_of_states_mass_mₑ": 14, "effective_density_of_valence_states_at_300_K_per_cm3": 1.4e+21, "valence_top_at": "near k = (0.32, 0.22, 0)", "distance_to_the_next_valence_band_eV": 0.0}, "structure": {"cell": {"a": 4.859, "b": 10.002, "c": 10.41}, "sites": [["C", "4a", 0.0659, 0.0658, 0.4296], ["C", "4a", 0.0816, 0.8133, 0.314], ["C", "4a", 0.1237, 0.4668, 0.0391], ["C", "4a", 0.1204, 0.3417, 0.0953], ["C", "4a", 0.2252, 0.0907, 0.7796], ["C", "4a", 0.2382, 0.9669, 0.8374], ["H", "4a", 0.0914, 0.7147, 0.2717], ["H", "4a", 0.0652, 0.111, 0.71], ["H", "4a", 0.2259, 0.2348, 0.4831], ["H", "4a", 0.2727, 0.2684, 0.0673], ["O", "4a", 0.0486, 0.1875, 0.4865], ["F", "4a", 0.0532, 0.8712, 0.8064], ["F", "4a", 0.1832, 0.5016, 0.4509]], "relaxed_in": "r²SCAN+rVV10", "starting_structure": "a measured one from the Crystallography Open Database"}, "ground_state": {"method": "r²SCAN+rVV10", "program": "dft", "energy_above_hull_meV_per_atom": 311, "magnetic_order": "none"}, "notes_on_the_results": {"notes": ["The remaining notes are on the crystal's structure and ground state.", "Its volume ends 8% smaller than in the measured structure from which it began. The calculation leaves out thermal and zero-point expansion."], "on_the_method": {"known_error": "We have no test on crystals of molecules or on bands as narrow as its electrons' and holes', whose masses depend strongly on the functional, and whose real carriers often hop as small polarons."}}, "run_times": {"this_property": ["r²SCAN+rVV10 single point with band energies, 5 runs (52 atoms, 24 k-points): from 25 s (bands at 28 k-points) to 2.2 min (bands at 320 k-points) on 16 vCPUs (Intel Xeon), summing to 7.0 min.", "BoltzTraP2, band interpolation and Boltzmann transport (52 atoms, 14 bands, 412 irreducible k-points): 5 s on 4 vCPUs (AMD EPYC).", "Together these used 1.9 vCPU-hours."]}}